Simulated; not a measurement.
{"formula": "C10H12As2Cl4O2S2", "space_group": "P2_1/c", "property": "Bader charges", "method": {"name": "r²SCAN+rVV10, with Bader's analysis of the density", "program": "our DFT code", "known_error": "In our tests on over 100 crystals, our DFT code's and VASP's mean charges of an element differed by 0.01 e in the median, and by about 0.3 e at most, in perchlorates, where our DFT code's match a calculation with all the electrons."}, "notes": ["Sites are numbered by element in the order of the structure's list, and are given only where an element's atoms differ by 0.05 e or more.", "A Bader charge is not an oxidation state: in a salt it's usually smaller, and in an alloy it also counts how the atoms share the space.", "Our own script averages the atoms' charges, and gives any maximum of the density on a bond between two like atoms of a non-metal or metalloid to those atoms.", "The remaining notes are on the crystal's structure and ground state.", "In a crystal of molecules, the gap in r²SCAN+rVV10 was typically 35 to 45% narrower than by G₀W₀ in our tests."], "values": {"mean_charges_e": {"C": 0.17, "H": 0.07, "As": 1.21, "O": -1.16, "S": -0.32, "Cl": -0.49}, "charges_of_unlike_sites_e": {"C1": 0.5, "C2": 0.02, "C3": -0.03, "C4": 0.43, "C5": -0.08, "H1": 0.05, "H2": 0.1, "H3": 0.04, "H4": 0.08, "H5": 0.07, "H6": 0.08}, "mean_basin_volumes_Å3": {"C": 9.1, "H": 6.2, "As": 19.1, "O": 12.2, "S": 28.3, "Cl": 31.3}}, "structure": {"cell": {"a": 8.126, "b": 11.562, "c": 9.177, "beta": 106.8}, "sites": [["C", "4e", 0.027, 0.0724, 0.1261], ["C", "4e", 0.128, 0.5119, 0.4269], ["C", "4e", 0.1542, 0.0599, 0.0534], ["C", "4e", 0.2022, 0.1972, 0.3147], ["C", "4e", 0.2619, 0.5263, 0.3472], ["H", "4e", 0.1889, 0.2417, 0.4151], ["H", "4e", 0.2081, 0.5259, 0.2238], ["H", "4e", 0.2299, 0.2598, 0.2355], ["H", "4e", 0.2758, 0.1047, 0.0947], ["H", "4e", 0.3049, 0.1331, 0.348], ["H", "4e", 0.3584, 0.042, 0.8786], ["As", "4e", 0.2276, 0.6989, 0.7706], ["O", "4e", 0.0404, 0.1418, 0.2489], ["S", "4e", 0.3908, 0.659, 0.4016], ["Cl", "4e", 0.1077, 0.6245, 0.9422], ["Cl", "4e", 0.4579, 0.5852, 0.8328]], "relaxed_in": "r²SCAN+rVV10", "starting_structure": "a measured one from the Crystallography Open Database"}, "ground_state": {"method": "r²SCAN+rVV10", "program": "our DFT code", "energy_above_hull_meV_per_atom": 154, "magnetic_order": "none"}, "run_times": {"this_property": ["Our DFT code, r²SCAN+rVV10 single point with Bader charges (64 atoms, 48 k-points): 26 s on 16 vCPUs (AMD EPYC)."]}}